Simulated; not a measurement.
{"formula": "Ni3S2", "space_group": "R32", "property": "band gap", "method": {"name": "HSE06, without phonons or spin–orbit coupling", "program": "dft", "known_error": "In our tests HSE06 closed several narrow gaps, of up to 0.3 eV, and an optical one of 0.75 eV. A zero can also be false where the real crystal has a lower symmetry."}, "notes": ["The calculation keeps the crystal's symmetry, so it could miss a gap that needs orbitals or charges to order, or atoms to pair."], "values": {"band_gap_eV": 0.0}, "measured": ["Measured: band gap 0 eV (a metal, no gap)."], "structure": {"cell": {"a": 5.676, "c": 7.059}, "sites": [["Ni", "9d", 0.7449, 0, 0], ["S", "6c", 0, 0, 0.2455]], "relaxed_in": "r²SCAN", "starting_structure": "a measured one from the Crystallography Open Database"}, "ground_state": {"method": "r²SCAN", "program": "dft", "energy_above_hull_meV_per_atom": 0, "band_gap_eV": 0.0, "magnetic_order": "none"}, "run_times": {"this_property": ["HSE06 single point with band energies (5 atoms, 256 k-points, bands at 3 k-points): 44 s on 16 vCPUs (Intel Xeon).", "HSE06 single point (5 atoms, 256 k-points): 19 s on 16 vCPUs (AMD EPYC).", "Together these used 17 vCPU-minutes."]}}